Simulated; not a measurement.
{"series": "Core levels of ethyl compounds, EtX, as free molecules", "what_changes": "the head group X", "about": "These values are gathered from the members' own records, and the series may have further members that aren't given here. A pair of members is compared in the methods that have both. The methods disagree on it if two put it in opposite orders, each by more than any stated margin, and it's otherwise too close to tell if one is within that margin. Signs are counted likewise. A percentage is null where the mean size is within the margin. Agreement between methods doesn't show that they're right.", "quantities": [{"quantity": "C 1s binding energy from the vacuum level, in eV", "methods_and_checks": ["Plane-wave PAW DFT in VASP 6.6.1, as the difference of total energies with and without a core hole, corrected on a surface for the hole's periodic images. Each functional takes the same structure, which r²SCAN+rVV10 in our DFT code relaxed, mostly from a learned potential's proposal. Each element's binding energies are tied to one measured line, so the functionals' agreement on their size shows little, and it's their changes between members that test them. The runs have a frozen core, and on our test molecules r²SCAN's 2p shifts of Al, Si, P and S were on average 6 to 7% larger than all-electron PySCF's, by up to 0.6 eV, and some metals' were off by as large a share or more. A small shift whose initial- and final-state parts nearly cancel can be off by a larger one. A member with unlike atoms of an element gives the sort that its note names. Unless the quantity names an element, that atom can be of another element from one member to the next, as the one that binds comes first. Outside metals each face has its own zero, its vacuum level, so a change of binding energy between faces includes that of their potentials, and spectra wouldn't show it as it stands. Members can differ in their site and coverage, and their own records have the known errors."], "members": [{"member": "C2H6", "note": "1s of C bonded to 3 H and C", "r²SCAN": 290.72, "HSE06": 290.73, "RPBE": 290.7, "PBEsol": 290.76}, {"member": "EtNH2", "note": "1s of C bonded to 3 H and C", "r²SCAN": 290.6, "HSE06": 290.61, "RPBE": 290.58, "PBEsol": 290.63}, {"member": "EtOH", "note": "1s of C bonded to 3 H and C", "r²SCAN": 290.73, "HSE06": 290.75, "RPBE": 290.71, "PBEsol": 290.77}, {"member": "EtSH", "note": "1s of C bonded to 3 H and C", "r²SCAN": 290.9, "HSE06": 290.91, "RPBE": 290.85, "PBEsol": 290.92}, {"member": "EtCOOH", "note": "1s of C bonded to 3 H and C", "r²SCAN": 290.94, "HSE06": 290.96, "RPBE": 290.88, "PBEsol": 290.95}, {"member": "EtI", "note": "1s of C bonded to 3 H and C", "r²SCAN": 291.1, "HSE06": 291.1, "RPBE": 291.03, "PBEsol": 291.1}], "agreement": {"margin": 0.1, "all methods": {"on_each_member's_sign": {"agree": 6, "disagree": 0}, "on_each_pair's_order": {"agree": 13, "disagree": 0, "too_close_to_tell": 2}}, "HSE06 against r²SCAN": {"on_each_member's_sign": {"agree": 6, "disagree": 0}, "on_each_pair's_order": {"agree": 13, "disagree": 0, "too_close_to_tell": 2}, "mean_difference": 0.0117, "mean_absolute_difference_as_percent_of_the_mean_size": 0.0, "mean_absolute_difference_in_changes_between_members_as_percent_of_their_mean_size": 3.9}, "RPBE against r²SCAN": {"on_each_member's_sign": {"agree": 6, "disagree": 0}, "on_each_pair's_order": {"agree": 13, "disagree": 0, "too_close_to_tell": 2}, "mean_difference": -0.04, "mean_absolute_difference_as_percent_of_the_mean_size": 0.0, "mean_absolute_difference_in_changes_between_members_as_percent_of_their_mean_size": 12.0}, "PBEsol against r²SCAN": {"on_each_member's_sign": {"agree": 6, "disagree": 0}, "on_each_pair's_order": {"agree": 13, "disagree": 0, "too_close_to_tell": 2}, "mean_difference": 0.0233, "mean_absolute_difference_as_percent_of_the_mean_size": 0.0, "mean_absolute_difference_in_changes_between_members_as_percent_of_their_mean_size": 9.0}}}, {"quantity": "O 1s binding energy from the vacuum level, in eV", "methods_and_checks": ["Plane-wave PAW DFT in VASP 6.6.1, as the difference of total energies with and without a core hole, corrected on a surface for the hole's periodic images. Each functional takes the same structure, which r²SCAN+rVV10 in our DFT code relaxed, mostly from a learned potential's proposal. Each element's binding energies are tied to one measured line, so the functionals' agreement on their size shows little, and it's their changes between members that test them. The runs have a frozen core, and on our test molecules r²SCAN's 2p shifts of Al, Si, P and S were on average 6 to 7% larger than all-electron PySCF's, by up to 0.6 eV, and some metals' were off by as large a share or more. A small shift whose initial- and final-state parts nearly cancel can be off by a larger one. A member with unlike atoms of an element gives the sort that its note names. Unless the quantity names an element, that atom can be of another element from one member to the next, as the one that binds comes first. Outside metals each face has its own zero, its vacuum level, so a change of binding energy between faces includes that of their potentials, and spectra wouldn't show it as it stands. Members can differ in their site and coverage, and their own records have the known errors."], "members": [{"member": "EtOH", "note": "1s of O bonded to H and C", "r²SCAN": 538.76, "HSE06": 538.76, "RPBE": 538.73, "PBEsol": 538.83}, {"member": "EtCOOH", "note": "1s of O bonded to C", "r²SCAN": 538.06, "HSE06": 538.06, "RPBE": 537.95, "PBEsol": 538.13}], "agreement": {"margin": 0.1, "all methods": {"on_each_member's_sign": {"agree": 2, "disagree": 0}, "on_each_pair's_order": {"agree": 1, "disagree": 0}}, "HSE06 against r²SCAN": {"on_each_member's_sign": {"agree": 2, "disagree": 0}, "on_each_pair's_order": {"agree": 1, "disagree": 0}, "mean_difference": 0.0, "mean_absolute_difference_as_percent_of_the_mean_size": 0.0, "mean_absolute_difference_in_changes_between_members_as_percent_of_their_mean_size": 0.0}, "RPBE against r²SCAN": {"on_each_member's_sign": {"agree": 2, "disagree": 0}, "on_each_pair's_order": {"agree": 1, "disagree": 0}, "mean_difference": -0.07, "mean_absolute_difference_as_percent_of_the_mean_size": 0.0, "mean_absolute_difference_in_changes_between_members_as_percent_of_their_mean_size": 11.4}, "PBEsol against r²SCAN": {"on_each_member's_sign": {"agree": 2, "disagree": 0}, "on_each_pair's_order": {"agree": 1, "disagree": 0}, "mean_difference": 0.07, "mean_absolute_difference_as_percent_of_the_mean_size": 0.0, "mean_absolute_difference_in_changes_between_members_as_percent_of_their_mean_size": 0.0}}}]}